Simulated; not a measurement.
{"formula": "Zr3Mn", "space_group": "Immm", "property": "plasma frequency and Fermi velocity", "method": {"name": "r²SCAN", "program": "The DFT code and BoltzTraP2 26.3.1", "known_error": "In our tests on 28 metals, its plasma frequencies missed the measured ones by 13% in the median and were mostly too high, most of all in the magnets Fe and FeSn, at 1.7 and 2.6 times the measured."}, "notes": ["BoltzTraP2 interpolated the bands from 512 irreducible k-points. The sums over the Fermi surface are at 300 K, without spin–orbit coupling. The plasma frequency is Drude's, unscreened. All electrons are taken to have one mean free path λ, which isn't calculated. Correlations that make electrons heavier are left out.", "These are the figures of the magnetic order that is given, and can change much with that order.", "The remaining notes are on the crystal's structure and ground state.", "r²SCAN can give a metal moments that are too large, or that the real one lacks, and can choose the wrong order."], "caution": "The crystal's structure or ground state is in some doubt; see the notes after the results.", "structure": {"cell": {"a": 4.271, "b": 4.402, "c": 9.102}, "sites": [["Zr", "2a", 0, 0, 0], ["Zr", "4j", 0.5, 0, 0.2552], ["Mn", "2c", 0.5, 0.5, 0]], "relaxed_in": "r²SCAN", "starting_structure": "a calculated one from the Alexandria database"}, "values": {"plasma_frequency_eV": 2.95, "rms_fermi_velocity_1e5_m_per_s": 2.73, "resistivity_times_mean_free_path_1e-16_ohm_m2": 16.9, "lowest_plasma_frequency_eV": 2.49, "highest_plasma_frequency_eV": 3.22, "resistivity_times_mean_free_path_along_best_axis_1e-16_ohm_m2": 13.8, "resistivity_times_mean_free_path_along_worst_axis_1e-16_ohm_m2": 23.4}, "ground_state": {"method": "r²SCAN", "program": "dft", "energy_above_hull_meV_per_atom": 107, "magnetic_order": "antiferromagnetic"}, "notes_on_the_results": {"notes": ["The plasma frequency is 3.22 eV along a, 3.10 along b and 2.49 along c, with a root mean square of 2.95. On their own k-mesh, these sums have 0.96 states per eV and atom at the Fermi level.", "The resistivity times λ is 13.8 × 10⁻¹⁶ Ω m² along a, 16.0 along b and 23.4 along c, with a harmonic mean of 16.9.", "The remaining notes are on the crystal's structure and ground state.", "The crystal's relaxation moved far from the starting structure.", "The crystal's relaxation began in space group Imm2 with 4 atoms in the primitive cell, and ended within 0.03 Å of the higher symmetry of space group Immm.", "Another structure of this formula, one built by analogy with a form of Zr₃Fe, in space group Cmcm, lies 29 meV per atom below the crystal.", "Against the structure on which the magnetic orders were first compared, the lowest one's relaxation strains the crystal by up to 15.5% and shifts atoms by up to 0.09 Å."]}, "run_times": {"this_property": ["r²SCAN single point with band energies, 5 runs (8 atoms, 512 k-points, spin-polarised): from 18 s (bands at 216 k-points) to 52 s (bands at 320 k-points) on 16 vCPUs, summing to 2.6 min.", "BoltzTraP2, band interpolation and Boltzmann transport, 3 runs (8 atoms, 20 bands): from 5 s (92 irreducible k-points) to 5 s (512 irreducible k-points) on 4 vCPUs (Intel Xeon), summing to 15 s.", "Together these used 43 vCPU-minutes."]}}